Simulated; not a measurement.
{"title": "Selective deposition: TiCl₄ [titanium tetrachloride] on a layer of the inhibitor SiMe₃(NMe₂) [(dimethylamino)trimethylsilane] on bare Ru(0001)", "layer": {"each_molecule_binds_by": "SiMe₃(NMe₂) → SiC₅H₁₄N* + ½ H₂", "molecules_in_the_full_cell": 3, "molecules_per_nm2": 1.9, "note": "The layer is taken as given here, whether or not it would form and last at a process's temperature."}, "notation": "A star marks what is bound to the surface, and an inhibitor's group is written as its formula in square brackets.", "series": [{"series": "Selective deposition: TiCl₄ [titanium tetrachloride] on a layer of SiMe₃(NMe₂) [(dimethylamino)trimethylsilane] on each surface", "what_changes": "the surface"}, {"series": "Selective deposition: each precursor on a layer of SiMe₃(NMe₂) [(dimethylamino)trimethylsilane] on bare Ru(0001)", "what_changes": "the precursor"}, {"series": "Selective deposition: TiCl₄ [titanium tetrachloride] on a layer of each inhibitor on bare Ru(0001)", "what_changes": "the inhibitor"}], "method": {"slab": "The slab was cut from the bulk crystal, with 4 atomic layers. The lowest 2 are held at the bulk's places. Its pattern was then repeated in a wider cell. Learned potentials proposed the layer's packing. For this record DFT relaxed all but the 50 held atoms of the slab's 163 (Ru₁₀₀Si₃C₁₅H₄₂N₃), in a periodic cell of 13.49 by 13.49 Å at 120° (1.57 nm²) that is 27.5 Å high. Those atoms and that height are the full layer's.", "dft": "Plane-wave PAW DFT, with a cutoff of 510 eV (around which the plane waves fade out), a 2×2 mesh of k-points shifted from Γ by 0.5 and 0.5 of a step, Gaussian smearing of 0.2 eV and a dipole correction. Each gas is one molecule in a box, at the same cutoff. Structures were converged on r²SCAN+rVV10's own forces, to 0.05 eV/Å, or at worst 0.1, unless a doubt says otherwise, by our optimiser, in which a learned potential only chooses the next point. Each energy is then a single point with a search for lower electronic states, magnetic ones included. The values in optB88-vdW and rev-vdW-DF2 are such single points on r²SCAN+rVV10's structures, and not those methods' own minima or saddles.", "search": "The structures were proposed by the potential PET-MAD (PET-MAD-S 1.6, learned from r²SCAN without spin), with D3(BJ) added. For binding, the whole precursor was dropped on the layer from up to 32 starts, and the lowest were briefly annealed with the layer. A reaction's own start counts as bound too, unless the potential's way in to it has a hump that would hinder it. A lower start behind such a hump is noted, or listed as a reaction if it binds by over 1.8 eV. Each search's energies count from the lowest, in DFT, of a few forms of the layer alone, among them any lower one that it had itself made. These reactions were searched, unless a note says otherwise: the sort that is fastest on the clean face and up to two others, at the roomiest places that the layer leaves, and the likeliest of a few sorts of attack on the inhibitor. For each, the precursor was lowered into the layer from up to 32 starts, held with its bonds half made, and annealed. The lowest structures were climbed to saddles, or scanned along those bonds. Where the top was low, the precursor was also drawn back out by stages, to look for a higher point on its way in. DFT then converged the best path's top and its products, but didn't follow the path between them. A saddle has a negative curvature in DFT along the reacting bonds, and may have soft unstable motions besides. Where none was reached, the top is a structure that springs held, without the springs' energy, which can lie above or below the true saddle. Where the way in has a top too, the values are for the one whose free energy at 500 K is estimated to be higher, and each rate takes whichever is higher by its own method and temperature. Where the best pose bound unusually weakly in DFT, and had disturbed the layer or bonded to it, the precursor was also dropped on the undisturbed layer, and that pose is given if it's clearly lower. A second learned potential also annealed some of the best structures, and its structure is used where DFT found that clearly lower. A lower pose or path, or another reaction altogether, may exist.", "warnings": "The optimiser's points go through the program's interface for dynamics, which can warn of a trajectory's energy whenever the search jumps to an unrelated structure. A real change of electronic state at a given structure shows against its single point, and is then listed as a doubt.", "states": "All of these are r²SCAN+rVV10's, unless a key names another method. An atom's number is its place in the cell, and a bonded neighbour is any atom within about 1.3 times the sum of the covalent radii, which at a saddle can be a mere contact. Energies count from the surface before the step, with any arriving gas far away. Atoms' moments are Hirshfeld's. The dipole is the whole cell's, and is positive where its positive end is on top. The room above a site is the mean distance to the inhibitors' nearest heavy atom from points 1.5, 3 and 4.5 Å above it, each counted up to 6 Å. Positions are those of the precursor and the atoms that hold it, with the vacuum along +z.", "rates": "Rates are by transition-state theory, from each named method's energies on r²SCAN+rVV10's structures, with a value for each temperature. The spread is the range of the methods' logarithms. rev-vdW-DF2 and optB88-vdW are close kin, so their agreement shows little. Gases are ideal, with their translation, rigid rotation, symmetry number and spin. Vibrations from the clean face are r²SCAN+rVV10's harmonic ones for the same sort of state without the inhibitor, so they leave out any entropy that crowding takes. Estimated vibrations come from a rule of ours, which turns a gas's rigid motions into soft vibrations and is fitted to calculated ones, so their prefactors are only typical ones. On 919 calculated states, most of them outside that fit, it misses the free energy's thermal part by 12% on average (about 13-fold in a rate at 280 °C), and by far more with bulky ligands, so it's shifted to match a like calculated state where there is one. Every site is taken to cover 0.2 nm², to match the calculated one, to ignore its neighbours and to trap each molecule that strikes it while it's empty. Desorption follows from that by detailed balance. “At once” marks a constant over kT/h, about 10¹³ s⁻¹, where this theory fails and no spread is given. A reaction's rate is how fast an unreacted site is converted for good, if that were its only reaction. A product can fall back until its by-product leaves, or until a further step uses it up, which is assumed to take a second. Only the time that a site spends unreacted is counted, unless a reaction's note says otherwise, so a rate can exceed that step's. The rate includes the wait for a molecule, so it can't exceed the collisions, and methods that all reach that limit may still differ on the barrier. Tunnelling, other conformers and a weakly bound molecule's free gliding are left out, so the spread isn't the whole error. These are single steps on an ideal face, and not rates of growth."}, "known_errors": ["This method's transition states missed our check against measurements: r²SCAN+rVV10 put 18 of 19, mostly of small molecules on silicon and metals, lower against the gas than experiments do, and was off by 0.38 eV on average (76% of their mean size, or 3.7 decades in a rate at 250 °C), and rev-vdW-DF2 by 0.30 eV (59%). A second check judged r²SCAN+rVV10's mean errors by pass marks that we fixed beforehand. Its measurements are mostly of small molecules, and its desorptions mostly of weakly bound ones, near 200 K. The 55 free-energy barriers to desorption from metals were 22% off, mostly too high, which passes, but is no better than guessing one value for all (rev-vdW-DF2 was 30% off, mostly too low, and misses). Without Au and Ag r²SCAN+rVV10's error is 32%, which would miss. The 31 on bare oxides and graphite were 18% off, which passes (rev-vdW-DF2 was 29% off, and misses). The 20 prefactors of desorption were 1.5 decades off, mostly too high, which only just passes, but is no better than guessing one value for all. The 16 free-energy barriers to a first reaction on metals were 26% off, mostly too low, which misses (rev-vdW-DF2 was 26% off, mostly too low, and misses). The 14 free-energy barriers to a layer's decomposition on metals were 51% off, mostly too high, which misses, and is no better than guessing one value for all (rev-vdW-DF2 was 50% off, and misses). The worst was four times too high, in a perfect layer that left its fragments no free site, and 3 more layers gave no value. The 10 chances that a precursor reacts at a collision were 4.2 decades off, too high in 8, which misses, and is no better than guessing one value for all (rev-vdW-DF2 was 4.0 decades off, too high in 8, and misses). About half of those references are our estimates from the dose that saturates a face, whereas the calculation is for its best site. The 12 chances that H₂ or CH₄ reacts at a collision with a metal were 1.6 decades off, too high in 12, which passes (rev-vdW-DF2 was 1.0 decades off, too high in 10, and passes). The 43 full layers' densities were 27% off, which misses. On metals the outcome was right for 42 of 43 molecules that react on heating, and 18 of 27 that leave whole, which misses. Another 5 of its slowest cases hadn't ended. No rate was checked for a precursor of Mo, Ru or Hf, on a native oxide, or for any precursor on a layer.", "The layer is one packing in a small periodic cell, on an ideal slab, and a missing molecule repeats in every cell. A real layer has a range of gaps, and boundaries and dirt, and can spread aside to make room. A co-reactant can also change it, as by hydrolysing a silane's remaining ligands. So these numbers don't say whether a real film grows. No barrier in a layer has been checked against a measurement.", "Forty cases on layers were searched again, from another seed and with twice the effort. In r²SCAN+rVV10, 76 bound states moved by 0.06 eV on average (5% of the binding), and three were lower by 0.2 to 0.9 eV. 126 reactions' tops moved by 0.15 eV (13% of their mean distance from the gas's level): 12 were lower by 0.2 to 1.3 eV, and 14 higher by 0.2 to 1.0. So the fastest rate at 250 °C moved over a hundredfold on 17 of 75 faces. Both searches share their potentials and their rules for sites, and can miss the same path.", "Outside the rates, energies are electronic ones, extrapolated to no smearing, with no zero-point, thermal or entropy terms and no spin–orbit coupling. They hold for this slab and coverage, and the slab's size wasn't varied for this case.", "These are calculated steps on ideal slabs, and no forecast of whether or where a film grows, even where the methods agree. A rule that we built on such steps called 22 of 50 published cases of selective deposition rightly (44%), where always saying “no selectivity” gets 25."], "on_the_layer_with_one_molecule_missing": {"the_layer_alone": {"room_above_the_roomiest_site_Å": 5.8, "work_function_eV": 3.49, "dipole_e_Å": 1.47}, "binding": {"value": {"quantity": "adsorption energy of the whole precursor, which is negative where it binds", "eV": {"r²SCAN+rVV10": -3.69, "optB88-vdW": -3.15, "rev-vdW-DF2": -3.12}, "agreement": "The slab's 3 methods with dispersion agree on the sign, and span 0.57 eV, or 15% of r²SCAN+rVV10's value."}, "held_by": "bonding of its Ti to the face's Ru and bonding of its Cl to the face's Ru", "shortest_distances_Å": {"its Cl to the face's Ru": 2.55, "its Ti to the face's Ru": 2.17}, "height_of_its_Ti_above_the_undisturbed_layer's_highest_heavy_atom_Å": -2.5, "bader_charge_of_the_bound_molecule_e": -0.92}, "reactions": [{"sort": "scission of its Ti–Cl bond", "equation": "TiCl₄ → TiCl₃* + Cl*"}], "not_searched": ["No further reaction was searched, since in the learned potential the precursor reacts freely with the face itself."], "note_on_the_rates": "The bound precursor hardly leaves at these temperatures, so its metal is taken up however slowly it then reacts.", "rates": {"celsius": [150, 250, 350], "gas_pressure_Pa": 10, "log10_collisions_with_a_site_per_second": [4.3, 4.2, 4.2], "the_whole_molecule": {"vibrations": "estimated", "entropy_of_adsorption_J_per_mol_K_at_250_C_and_1_bar": -183, "desorption": {"log10_prefactor_per_second_at_250_C": 17.5, "arrhenius_activation_energy_eV_at_250_C": {"r²SCAN+rVV10": 3.64, "rev-vdW-DF2": 3.07, "optB88-vdW": 3.1}, "log10_rate_constant_per_second": {"r²SCAN+rVV10": [-25.8, -17.5, -11.9], "rev-vdW-DF2": [-19.0, -12.0, -7.3], "optB88-vdW": [-19.4, -12.3, -7.5], "spread": [6.8, 5.5, 4.6]}}, "log10_share_of_sites_taken_if_it_did_not_react": {"r²SCAN+rVV10": [0.0, 0.0, 0.0], "rev-vdW-DF2": [0.0, 0.0, 0.0], "optB88-vdW": [0.0, 0.0, 0.0], "spread": [0.0, 0.0, 0.0]}}, "reactions": [{"equation": "TiCl₄ → TiCl₃* + Cl*"}]}}, "run_times": ["annealing of the layer with the learned potential PET-MAD and D3(BJ), 2 runs (142 to 163 atoms): 579 to 764 s each on 16 vCPUs (Intel Xeon).", "search for the precursor's poses on the layer with the learned potential PET-MAD and D3(BJ), 2 runs (147 to 168 atoms): 835 to 865 s each on 16 vCPUs (AMD EPYC).", "search for the precursor's reaction in the layer with the learned potential PET-MAD and D3(BJ), 3 runs (147 to 168 atoms): 1,963 to 4,429 s each on 16 vCPUs (AMD EPYC, Intel Xeon).", "r²SCAN+rVV10 relaxation of a molecule in the DFT code, with the learned potential PET-MAD choosing the steps (5 atoms): 19 s on 8 vCPUs (AMD EPYC).", "r²SCAN+rVV10 single point of a molecule in the DFT code, with a search for lower electronic states (5 atoms): 26 s on 8 vCPUs (AMD EPYC).", "r²SCAN+rVV10 relaxation, with the learned potential PET-MAD choosing the steps, 20 runs (142 to 168 atoms): 102 to 3,344 s each on 16 vCPUs (AMD EPYC, Intel Xeon).", "anneals by molecular dynamics, and relaxations with a learned potential, and not DFT, 7 runs (147 to 168 atoms): 113 to 204 s each on one shared H100.", "r²SCAN+rVV10 single point, with a search for lower electronic states, 14 runs (142 to 168 atoms): 1,435 to 11,234 s each on 16 vCPUs (AMD EPYC, Intel Xeon).", "r²SCAN+rVV10 relaxation, with the learned potential PET-MAD choosing the steps, 3 runs (168 atoms): 558 to 1,907 s each on 32 vCPUs (AMD EPYC, Intel Xeon).", "r²SCAN+rVV10 single point, with a search for lower electronic states, 6 runs (168 atoms): 510 to 2,812 s each on 32 vCPUs (AMD EPYC, Intel Xeon).", "r²SCAN+rVV10 held relaxation, with the learned potential PET-MAD choosing the steps, 2 runs (168 atoms): 201 to 1,330 s each on 16 vCPUs (AMD EPYC, Intel Xeon).", "r²SCAN+rVV10 held relaxation, with the learned potential PET-MAD choosing the steps, 2 runs (168 atoms): 1,699 to 1,954 s each on 32 vCPUs (Intel Xeon).", "r²SCAN+rVV10 search for a saddle in the DFT code, with the learned potential PET-MAD choosing the steps, 6 runs (147 to 168 atoms): 460 to 2,943 s each on 16 vCPUs (AMD EPYC, Intel Xeon).", "r²SCAN+rVV10 search for a saddle in the DFT code, with the learned potential PET-MAD choosing the steps (168 atoms): 3,129 s on 32 vCPUs (Intel Xeon).", "rev-vdW-DF2 single point, with a search for lower electronic states, 8 runs (142 to 168 atoms): 532 to 3,061 s each on 16 vCPUs (AMD EPYC, Intel Xeon).", "optB88-vdW single point, with a search for lower electronic states, 8 runs (142 to 168 atoms): 582 to 2,303 s each on 16 vCPUs (AMD EPYC, Intel Xeon).", "rev-vdW-DF2 single point of a molecule in the DFT code, with a search for lower electronic states (5 atoms): 15 s on 8 vCPUs (AMD EPYC).", "optB88-vdW single point of a molecule in the DFT code, with a search for lower electronic states (5 atoms): 17 s on 8 vCPUs (AMD EPYC).", "rev-vdW-DF2 single point, with a search for lower electronic states, 6 runs (168 atoms): 299 to 1,195 s each on 32 vCPUs (AMD EPYC, Intel Xeon).", "optB88-vdW single point, with a search for lower electronic states, 6 runs (168 atoms): 351 to 1,538 s each on 32 vCPUs (AMD EPYC, Intel Xeon).", "search for the precursor's poses on the undisturbed layer with the learned potential PET-MAD and D3(BJ) (168 atoms): 317 s on 16 vCPUs (AMD EPYC)."]}